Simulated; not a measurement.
{"formula": "BaLaAuTeSe2", "space_group": "Cmcm", "property": "point defect", "of": {"defect": "Y on Ba's site"}, "method": {"name": "HSE06 supercell at one k-point, with the atoms held where r²SCAN+rVV10 left them after a search in PBEsol, and corrected for its size", "program": "VASP 6.6.1, with our DFT code for the band gap and the permittivities, and pydefect 0.10.1 for the correction"}, "notes": ["Charges from +1 to −1 were calculated, in a supercell of 48 atoms whose images lie 9.8 Å apart. There, at one mean-value k-point, away from Γ, VASP relaxed twelve defect structures with PBEsol, and then, with r²SCAN+rVV10, the best at each charge that the defect held. A relaxation stops, often at its first step in the second functional, once it is predicted to gain under 4 meV more in the first or 8 meV in the second, and that gain is counted. One that runs out of steps may have up to 50 meV left. The size correction (after Kumagai and Oba) uses a static permittivity of 12.3 to 19.6 by axis.", "This Y has its usual valence at a charge of +1, so at −1 the last electrons may be trapped on the host's atoms beside it. Only the nearest neighbours are listed, so longer bonds may be left out.", "The remaining notes are on the crystal's structure and ground state.", "The gap in r²SCAN+rVV10 is typically 20 to 30% too narrow, by our tests."], "structure": {"cell": {"a": 4.371, "b": 14.642, "c": 11.563}, "sites": [["Ba", "4c", 0, 0.2272, 0.25], ["La", "4a", 0, 0, 0], ["Au", "4c", 0, 0.5272, 0.25], ["Te", "4c", 0, 0.9084, 0.25], ["Se", "8f", 0, 0.3656, 0.5664]], "relaxed_in": "r²SCAN+rVV10", "starting_structure": "a calculated one from the Open Quantum Materials Database"}, "values": {"host_band_gap_eV": 1.76, "stable_charges": [1, -1], "transition_levels": [{"charges": "+1/-1", "above_valence_band_eV": 1.38, "below_conduction_band_eV": 0.38}]}, "ground_state": {"method": "r²SCAN+rVV10", "program": "our DFT code", "energy_above_hull_meV_per_atom": 62, "magnetic_order": "none"}, "notes_on_the_results": {"notes": ["VASP then ran HSE06 on three of the defect's structures and on the perfect cell, with the atoms held. Those are the states that were stable in r²SCAN or might become so, and the hybrid hasn't tested any other charge. The valence-band top is the perfect cell's highest level, moved by r²SCAN's step from its k-point to the true top, and the gap of 1.8 eV is HSE06's by our DFT code. These values leave out spin–orbit coupling, which narrows the ground state's gap by 0.08 eV.", "As the Fermi level rises through the gap, the defect's charge goes from +1 to −1. (+1/−1) lies 1.38 eV above the valence-band top and 0.38 eV below the conduction-band bottom. It takes more than one electron at once (negative U), and there the charge 0 lies 0.16 eV higher.", "Counting from the valence-band top, the study from r²SCAN+rVV10's energies, in the same gap, has (+1/−1) at 1.19 eV.", "At a charge of +1, it has 4 Se at 2.92 to 2.97 Å, 2 Au at 3.27 to 3.50 Å and 2 Te at 3.52 to 3.60 Å, where Ba had 4 Se at 3.34 Å, 2 Te at 3.44 Å and 2 Au at 3.65 Å, and lies 0.5 Å off the site. At a charge of −1, it has 4 Se at 2.87 to 3.07 Å, 1 Te at 3.02 Å and 2 Au at 3.18 to 3.50 Å, where Ba had 4 Se at 3.34 Å, 2 Te at 3.44 Å and 2 Au at 3.65 Å (of which 1 Te is now 4.06 Å away), and lies 0.7 Å off the site, and one Te atom has moved 1.1 Å towards the defect's site.", "Much of the conduction-band bottom lies on La, whose 4f levels r²SCAN+rVV10 misplaces, so the defect's levels are less sure than usual. At a charge of −1 the extra electrons spread widely from each of the search's usual starting structures that settled in PBEsol, whose conduction band lies too low. So four distorted starting structures were relaxed again at a k-point where that band lies 0.35 eV higher. The lowest structure that kept those electrons localised was relaxed in r²SCAN+rVV10 at the usual k-point, and kept them there too."], "on_the_method": {"known_error": "Twenty donors' levels were 0.13 eV from measured ones on average, but the eight deeper than 0.1 eV were 0.3 off and the worst 1.2."}}, "run_times": {"this_property": ["Our DFT code, r²SCAN single point, 2 runs (12 atoms): 12 s (24 k-points) and 22 s (120 k-points) on 4 vCPUs (AMD EPYC).", "Our DFT code, r²SCAN single point with band energies (12 atoms, 24 k-points, bands at 57 k-points): 11 s on 16 vCPUs (AMD EPYC).", "Our DFT code, r²SCAN single point with band energies (12 atoms, 24 k-points, bands at 12 k-points): 21 s on 4 vCPUs (AMD EPYC).", "Our DFT code, HSE06 single point with band energies (12 atoms, 48 k-points, bands at 1 k-point): 3.9 min on 16 vCPUs (AMD EPYC).", "Our DFT code, r²SCAN single point with band energies (12 atoms, 81 k-points, bands at 4 k-points): 19 s on 4 vCPUs (AMD EPYC).", "Our DFT code, r²SCAN DFPT Γ-point phonons, permittivity and Born charges with their ground state (12 atoms, 80 k-points, further k-points of its own for the field's response): 1.8 min on 16 vCPUs (AMD EPYC).", "pydefect, finite-size charge corrections, 14 runs: 2 to 4 s each on 4 vCPUs, summing to 35 s.", "Its runs, timed or not, include those on the perfect crystal, and the semilocal search for the defect's structures."]}}